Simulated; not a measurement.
{"formula": "Ga2TeSe2", "space_group": "I4_1md", "property": "surface energy and band edges", "of": {"face": "(0 0 1)", "terminations": ["half a plane of Ga, with Te at 1.06 Å beneath it as cut", "half a plane of Ga, with 2 Se at 0.26 Å beneath it as cut"]}, "method": {"name": "r²SCAN+rVV10 on a slab, with HSE06 for the band edges that are marked so", "program": "dft", "known_error": "We haven't tested such a face's values against measurement."}, "notes": ["The surface stress is rough: in our test on one face of a metal, it went from 0.8 to 1.9 N/m with the mesh and the thickness.", "The cut leaves half of one plane on each side, and a face that ends in a whole plane can have very different values.", "The cut breaks 5.7 Ga–Se (2.41 to 2.46 Å) and 1.9 Ga–Te (2.57 Å) bonds per nm², for the two new faces together.", "The slab's two sides differ, so its energy and stress are their means, and any pair of numbers is in the order of the terminations.", "The slab is bare and stoichiometric. A learned potential (PET-OMat) chose its cut and starting positions, from which r²SCAN+rVV10 relaxed it, with its middle held. A reconstruction may have been missed.", "The remaining notes are on the crystal's structure and ground state.", "The gap in r²SCAN+rVV10 is typically 20 to 30% too narrow, by our tests.", "With spin–orbit coupling a gap in r²SCAN+rVV10 is usually too narrow, so it needn't be nearer the real one than the gap without."], "caution": "Some of these results are doubtful; see the notes after them.", "values": {"mean_surface_energy_J_per_m2": 0.82, "ionisation_energy_eV": null, "electron_affinity_eV": null, "mean_tensile_surface_stress_averaged_over_directions_N_per_m": 0.1, "outer_atoms_move_out_from_slab_middle_A": [{"Ga": -0.49}, {"Ga": {"least": -0.62, "greatest": 0.24}}]}, "structure": {"cell": {"a": 7.279, "c": 10.672}, "sites": [["Ga", "8b", 0, 0.2252, 0], ["Te", "4a", 0, 0, 0.5994], ["Se", "8b", 0, 0.2497, 0.2256]], "relaxed_in": "r²SCAN+rVV10", "starting_structure": "a calculated one from the Materials Project", "slab": {"atoms": 80, "thickness_A": 21.3, "surface_cell": {"a": 7.28, "b": 14.56, "gamma": 90.0}}}, "ground_state": {"method": "r²SCAN+rVV10", "program": "dft", "energy_above_hull_meV_per_atom": 0, "magnetic_order": "none"}, "notes_on_the_results": {"notes": ["Once relaxed, the slab seems to have an electric field inside, which tilts its levels from one face to the other. So its levels are unreliable, and aren't given as values.", "Relaxing forms new Te–Se bonds of 2.54 Å.", "It moves Te atoms by up to 2.7 Å, so the values are of a face that has rearranged, and may no longer end as it was cut.", "The slab has no gap, because its faces have states of their own or charge passes between them. Moments or a larger reconstruction could open a gap and lower the energy.", "The values leave out spin–orbit coupling, which takes the crystal's gap from 2.02 to 1.85 eV, and can move both band edges.", "Another cut of this face, which the learned potential puts about as low or lower, wasn't calculated to the end or failed a check."]}, "run_times": {"this_property": ["The learned potential PET-OMat, first guess at the structure, which DFT may not use (10 atoms): 10 s on 4 vCPUs (AMD EPYC).", "The learned potential PET-OMat, screening and relaxations of candidate slabs, 3 runs (at most 128 atoms): from 1.8 min (1 face) to 11 min (12 faces) on 16 vCPUs, summing to 15 min.", "r²SCAN+rVV10 single point, 7 runs: from 24 s (10 atoms, 45 k-points) to 4.4 min (10 atoms, 704 k-points) on 4 vCPUs, summing to 9.6 min.", "r²SCAN+rVV10 single point, 4 runs: from 94 s (80 atoms, 6 k-points, cell with vacuum) to 23 min (80 atoms, 40 k-points, cell with vacuum) on 16 vCPUs, summing to 35 min.", "r²SCAN+rVV10 relaxation in a fixed cell, 6 runs (cell with vacuum): from 2.6 min (60 atoms, 6 k-points, 8 steps) to 7.7 min (80 atoms, 15 k-points, 9 steps) on 16 vCPUs (AMD EPYC), summing to 28 min.", "r²SCAN+rVV10 single point, 12 runs: from 25 s (40 atoms, 9 k-points, cell with vacuum) to 6.3 min (80 atoms, 40 k-points, cell with vacuum) on 16 vCPUs (AMD EPYC), summing to 31 min.", "r²SCAN+rVV10 single point, 3 runs: from 17 s (10 atoms, 45 k-points) to 35 s (20 atoms, 30 k-points) on 4 vCPUs (AMD EPYC), summing to 81 s.", "r²SCAN+rVV10 single point with band energies, 2 runs (cell with vacuum): 73 s (40 atoms, 9 k-points, bands at 20 k-points) and 9.1 min (80 atoms, 40 k-points, bands at 17 k-points) on 16 vCPUs (AMD EPYC).", "r²SCAN+rVV10 single point with band energies (10 atoms, 75 k-points, bands at 1 k-point): 11 s on 4 vCPUs (AMD EPYC).", "HSE06 single point with band energies (10 atoms, 75 k-points, bands at 1 k-point): 30 s on 16 vCPUs (AMD EPYC).", "HSE06 single point, 3 runs (cell with vacuum): from 52 s (30 atoms, 4 k-points) to 12 min (60 atoms, 6 k-points) on 16 vCPUs (AMD EPYC), summing to 25 min.", "r²SCAN+rVV10 relaxation in a fixed cell (30 atoms, 9 k-points, cell with vacuum, 5 steps): 1.9 min on 4 vCPUs (AMD EPYC 9R45).", "r²SCAN+rVV10 relaxation in a fixed cell (40 atoms, 9 k-points, cell with vacuum, 6 steps): 51 s on 16 vCPUs (AMD EPYC).", "r²SCAN+rVV10 single point with band energies (10 atoms, 3×3×3 k-mesh, bands at 1 k-point): 5 s on 4 vCPUs (AMD EPYC 9R45).", "Together these used 39 vCPU-hours.", "These runs were for 5 cuts of its faces together."]}}